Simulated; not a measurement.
{"formula": "Pd5PtIn2", "space_group": "Pbam", "property": "orbital make-up of the electronic states", "method": {"name": "r²SCAN, with Löwdin's projections of the states", "program": "our DFT code", "known_error": "In our tests on 61 crystals, our DFT code and VASP agreed within 0.05 eV on a centre and 1 point on a share nine times in ten, but another choice of orbitals often changes a share by 10 to 60% of itself, and typically moves a centre by 0.1 eV, or by 0.3 for an early metal's d and 0.7 for a metal's p."}, "notes": ["Our DFT code projects the states on free atoms' orbitals, made orthogonal by Löwdin's method, and our own script averages over energy, so counts and shares are approximate.", "A shell's centre is the mean energy of the middle 80% of its filled states, over all its element's atoms, and its marks are the means around their 10% and 90% points. Its count includes its share of the bonds, so a formally empty shell has one too.", "Energies are from the Fermi level, and states are counted down to −12 eV, or −17 for In 5s and In 5p. A shell may have gaps between its marks, so its centre is a mean and needn't be a level. Weight in a distant band can pull a mark far out, and the centre too.", "Densities of states are of both spins, and are converged to about 5%, except beside narrow peaks and in dips. Those at the Fermi level are averaged over about 0.1 eV, so beside a steep edge they take in its tail.", "The rest of the states lies in shells that aren't named, such as most elements' outer s, or in no orbital, as between the atoms. Most metals' empty p shells aren't projected on, so their neighbours' counts and shares take in part of that weight.", "These states are calculated without spin–orbit coupling, which would split In 5p and Pt 5d."], "values": {"filled_shells": {"Pd 4d": {"electrons_per_atom": 9.3, "centre_eV": -2.54, "lower_mark_eV": -4.4, "upper_mark_eV": -0.8}, "Pt 5d": {"electrons_per_atom": 9.1, "centre_eV": -2.74, "lower_mark_eV": -4.6, "upper_mark_eV": -0.7}, "In 5s": {"electrons_per_atom": 1.1, "centre_eV": -6.04, "lower_mark_eV": -8.0, "upper_mark_eV": -0.6}, "In 5p": {"electrons_per_atom": 1.9, "centre_eV": -3.79, "lower_mark_eV": -6.0, "upper_mark_eV": -1.3}}, "states_at_the_fermi_level_per_eV_per_atom": 0.75, "mean_states_per_eV_per_atom_in_ranges_from_the_fermi_level": {"−1.5 to 0 eV": 1.26, "−0.3 to 0 eV": 1.0, "0 to 0.3 eV": 0.52, "0 to 1.5 eV": 0.25}, "shares_at_the_fermi_level_percent": {"Pd 4d": 60, "Pt 5d": 17, "In 5s": 6, "In 5p": 5, "the rest": 11}, "states_at_the_fermi_level_per_eV_per_atom_of_its_element": {"Pd 4d": 0.73, "Pt 5d": 1.02, "In 5s": 0.19, "In 5p": 0.15}}, "structure": {"cell": {"a": 5.649, "b": 11.304, "c": 4.013}, "sites": [["Pd", "2a", 0, 0, 0], ["Pd", "4g", 0.0057, 0.2507, 0], ["Pd", "4h", 0.2459, 0.6249, 0.5], ["Pt", "2c", 0, 0.5, 0], ["In", "4h", 0.2447, 0.8745, 0.5]], "relaxed_in": "r²SCAN", "starting_structure": "a calculated one from the Alexandria database"}, "ground_state": {"method": "r²SCAN", "program": "our DFT code", "energy_above_hull_meV_per_atom": 23, "magnetic_order": "none"}, "notes_on_the_results": {"notes": ["Within 1.5 eV of the Fermi level the density of states, per eV and atom and averaged over about 0.1 eV, is highest (2.60) at the lower end of that range. Within 1.5 eV of the Fermi level it is lowest (0.12) at +1.05 eV."]}, "run_times": {"this_property": ["Our DFT code, r²SCAN single point with density of states (16 atoms, 252 k-points, 1,152-point k-mesh for the density of states): 66 s on 16 vCPUs (Intel Xeon)."]}}